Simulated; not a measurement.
{"formula": "PuHI2", "space_group": "R3m", "property": "relaxed structure and formation energy", "method": {"name": "r²SCAN+rVV10", "program": "dft", "known_error": "On compounds of Pa to Cm in our tests, with or without rVV10, it missed over 50 measured formation enthalpies by 0.07 to 0.08 eV per atom and 147 volumes by 2.2% on average."}, "notes": ["A learned potential took the relaxation's first steps, and DFT finished it. No distortion of lower symmetry was looked for, except any that an order of spins or orbitals brings, so the crystal may be unstable against one.", "The values with spin–orbit coupling rest on a further run, with no atom moved and the spins started along c. All the others leave it out. With Pa to Cm we haven't tested the coupling's effect on the formation energy against measurement, and it can differ much between functionals and between programs.", "The hull is built from a list of measured and predicted phases of these elements, in the same method. Most of those were relaxed by a learned potential and then loosely by DFT, which in a few left the potential's cell as it was.", "In our tests the cohesive energies of Th to Cm missed by up to 1 eV per atom.", "The density takes Pu's mass number as 244.", "The formation energy leaves out zero-point energy, which matters with so much hydrogen.", "A label such as I1 counts that element's sites, in the structure's order.", "Our list of phases has no other structure of this formula, so none was compared.", "A partly filled 5f shell has several states in r²SCAN, and a calculation can end in one that is up to 0.1 eV per atom above the lowest, with another gap and another ranking of the magnetic orders.", "The moments on plutonium are the spins alone, without the orbital moment, which opposes the spin and is usually as large or larger. The real moments on plutonium, and their order, may be quite different, or they may vanish. With five 5f electrons plutonium's real moment is about 1 μB at most, and with six it is zero, so a larger spin here doesn't mean a larger real moment.", "Plutonium has no stable isotope, so this crystal is radioactive.", "Its gap is called direct or indirect in the zone of the magnetic cell, which is twice as large as the crystal's primitive cell and folds its bands. r²SCAN puts the filled 5f levels of plutonium too high and the empty ones too low, so the real gap may be much wider than r²SCAN's, as it was by 1.5 to 2 eV in our tests of three dioxides.", "With spin–orbit coupling a gap in r²SCAN+rVV10 is usually too narrow, so it needn't be nearer the real one than the gap without.", "r²SCAN+rVV10 can choose the wrong magnetic order, or give one to a crystal that really has none."], "caution": "Some of these results are doubtful; see the notes after them.", "structure": {"cell": {"a": 4.068, "c": 23.235}, "sites": [["Pu", "3a", 0, 0, 0], ["H", "3a", 0, 0, 0.3333], ["I", "3a", 0, 0, 0.5741], ["I", "3a", 0, 0, 0.7591]], "relaxed_in": "r²SCAN+rVV10", "before_relaxation": {"source": "a calculated one from the Alexandria database", "space_group": "R3m", "cell": {"a": 4.037, "c": 24.358}, "sites": [["Pu", "3a", 0, 0, 0], ["H", "3a", 0, 0, 0.3333], ["I", "3a", 0, 0, 0.5786], ["I", "3a", 0, 0, 0.7546]]}}, "values": {"formation_energy_eV_per_atom": -1.219, "energy_above_hull_meV_per_atom": 0, "cohesive_energy_eV_per_atom": 3.46, "band_gap_eV": 0.67, "gap_is_direct": true, "least_direct_gap_eV": 0.67, "density_g_per_cm3": 7.46, "volume_Å3_per_atom": 27.76, "magnetic_order": "antiferromagnetic", "kind_of_order_is_decided_in_this_method": true, "net_moment_μB_per_formula_unit": 0.0, "formation_energy_with_spin_orbit_eV_per_atom": -1.191, "band_gap_with_spin_orbit_eV": 0.54, "dimensions_of_bonding": 2, "is_polar": true, "nearest_neighbours_Å": {"Pu–H": 2.35, "Pu–I": 3.18}, "neighbours": {"Pu": "3 H at 2.35 Å and 6 I at 3.18 Å", "H": "3 Pu at 2.35 Å", "I1": "3 Pu at 3.18 Å", "I2": "3 Pu at 3.18 Å"}, "lowest_mixture_of_other_formulas": [{"formula": "PuI3", "space_group": "Cmcm", "share_of_atoms": 0.667, "formation_energy_eV_per_atom": -1.414, "structure_is_from": "the Materials Project"}, {"formula": "PuH3", "space_group": "P6_3/mmc", "share_of_atoms": 0.333, "formation_energy_eV_per_atom": -0.588, "structure_is_from": "the Materials Project"}], "energy_above_that_mixture_meV_per_atom": -80}, "notes_on_the_results": {"notes": ["Through its 3 H and 6 I, Pu shares faces with 6 Pu.", "The strongest bonds, judged by their lengths, form layers, and the shortest contact between those is I–I at 4.17 Å.", "The formation energy is relative to distorted δ-Pu (not its usual form, antiferromagnetic in r²SCAN+rVV10, unlike the real metal), H₂ molecules and solid I₂.", "In its magnetic order, a distortion shifts atoms by up to 0.01 Å, which is averaged out in the structure that is given.", "Spin–orbit coupling changes the gap by at most a third, and on average narrows the direct gaps by under a third of the least one, so the bands are taken not to be inverted by it."]}, "run_times": {"relaxation_and_ground_state": ["The learned potential PET-OMat, first guess at the structure, which DFT may not use (4 atoms): 10 s on 4 vCPUs (AMD EPYC).", "r²SCAN+rVV10 single point, 10 runs (spin-polarised): from 20 s (4 atoms, 256 k-points, light settings) to 3.6 min (4 atoms, 324 k-points) on 4 vCPUs, summing to 10 min.", "r²SCAN+rVV10 single point, 4 runs (spin-polarised, light settings): from 9 s (8 atoms, 128 k-points) to 5.0 min (16 atoms, 64 k-points) on 16 vCPUs (AMD EPYC), summing to 6.2 min.", "r²SCAN+rVV10 relaxation, 6 runs (spin-polarised): from 92 s (4 atoms, 2,646 k-points, 2 steps) to 9.7 min (8 atoms, 168 k-points, 8 steps) on 16 vCPUs (AMD EPYC), summing to 21 min.", "r²SCAN+rVV10 relaxation, with its SCF unconverged (8 atoms, 168 k-points, spin-polarised): 3.8 min on 16 vCPUs (AMD EPYC).", "r²SCAN+rVV10 single point with band energies, 3 runs (8 atoms, 168 k-points, spin-polarised): from 68 s (bands at 10 k-points) to 1.7 min (bands at 188 k-points) on 16 vCPUs (AMD EPYC), summing to 4.0 min.", "r²SCAN+rVV10 single point with band energies (8 atoms, 48 k-points, bands at 13 k-points, spin-polarised): 9.4 min on 4 vCPUs (Intel Xeon).", "r²SCAN+rVV10+SOC single point with band energies, 2 runs (8 atoms, 48 k-points): 1.9 min (bands at 13 k-points) and 6.8 min (with a search for the band edges over many further k-points) on 16 vCPUs (AMD EPYC).", "Together these used 13 vCPU-hours."]}}